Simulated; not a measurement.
{"material": "amorphous Ge₃₈Sb₆Te₂₉Se₂₇", "family": "selector and phase-change alloys", "design": {"base": "Ge", "second": "Te", "second_percent": 29, "third": "Se", "third_percent": 27, "fourth": "Sb", "fourth_percent": 6}, "nominal_atomic_percent": {"Ge": 38.0, "Sb": 6.0, "Se": 27.0, "Te": 29.0}, "method": "One cell of this glass, which learned potentials quenched from the melt and DFT then relaxed. One cell's values scatter about the glass's. The melts were cooled under a load, which was chosen to bring six trial glasses near their measured densities. So fast a quench leaves more disorder than a real glass has, and the composition may really crystallise or unmix. VASP then calculated the cells in r²SCAN+rVV10 at one k-point, without spin. A cell counts as relaxed if no force is over 0.15 eV/Å. A learned potential proposes how the ions follow a strain or a field, and directions in which it slides are pinned. That can leave one cell's modulus a fifth too high. The moduli are Voigt's averages, an upper bound. Neighbours are counted within 0.4 Å of the sum of their covalent radii but not across four-membered rings, and their means are over the atoms. The mean bond length averages each kind of bond's median. The formation energy is from the elements' crystals and molecules, whose runs had their own cutoff and k-meshes, with no correction. The electrons' responses are plain r²SCAN's. The spectrum is of independent electrons on a finer mesh, with the empty bands raised by HSE06's shift. Tauc's line is fitted where α is 100,000 to 400,000 per cm. The index is at 1550 nm, from that spectrum alone. The index leaves out the defects' absorption, below the Tauc gap or under 0.25 eV in r²SCAN. A nearly gapless cell's index can be a fifth from the others'.", "check_against_measurements": {"summary": "Against measurements on chalcogenide films and glasses, this method's mean error, and its root-mean-square error in a change, were: density 3% low and 4% (32 cases, and 1 with no value); Young's modulus 14% low and 20% (32 cases); index 7% high and 11% (18 cases); dielectric constant κ 4% high and 24% (8 cases, and 2 with no value); Tauc gap 22% low and 29% (27 cases). Over amorphous materials of all sorts, they were 1% high and 2% for 50 bond lengths, and 1% high and 13% for 53 coordination numbers. Between like materials the Tauc gap did no better than predicting no change. There were too few cases to judge dielectric constant κ. No formation energy or thermal conductivity was compared.", "properties": {"density": {"bar": "met", "least_change_taken_as_resolved": "10%"}, "Young's modulus": {"bar": "missed, with an error in a change of 20%, against a bar of 13% and 44% for predicting no change", "least_change_taken_as_resolved": "22%"}, "refractive index": {"bar": "missed, with an error in a change of 11%, against a bar of 3.5% and 22% for predicting no change", "least_change_taken_as_resolved": "13%"}, "mean bond length": {"bar": "missed, with an error in a change of 2.7% among films, against a bar of 2% and 22% for predicting no change", "least_change_taken_as_resolved": "4%"}, "mean coordination number": {"bar": "missed, with an error in a change of 13% (15% among films), against a bar of 10% and 69% for predicting no change", "least_change_taken_as_resolved": "17%"}}, "failed": {"Tauc gap, between like materials": "an error in a change of 29%, against a bar of 9% and 24% for predicting no change"}}, "atoms_in_the_cell": {"Ge": 38, "Sb": 6, "Se": 27, "Te": 29}, "density_g_per_cm3": 5.099, "youngs_modulus_gpa": 25.277, "mean_coordination": 2.88, "mean_bond_length_angstrom": 2.572, "formation_energy_ev_per_atom": -0.061, "static_dielectric_constant": 22.571, "refractive_index": 3.959, "tauc_gap_ev": 0.659, "bulk_modulus_gpa": 20.048, "shear_modulus_gpa": 9.798, "electronic_dielectric_constant": 12.646, "hse06_gap_between_levels_at_gamma_ev": 0.973, "failures": [], "structure_from_the_learned_potential": {"cubic_cell_side_angstrom": 14.38, "positions_angstrom": {"Ge": [[9.77, 5.405, 11.568], [8.947, 5.131, 0.665], [3.501, 6.669, 9.582], [3.259, 9.41, 5.639], [5.985, 9.741, 9.437], [13.483, 8.149, 6.444], [5.191, 11.763, 10.657], [5.12, 0.075, 7.814], [9.066, 1.272, 7.402], [3.539, 4.687, 3.353], [2.0, 8.345, 12.413], [8.463, 2.68, 0.128], [5.205, 3.825, 6.629], [9.697, 9.417, 12.524], [0.05, 10.133, 3.937], [5.038, 6.406, 11.502], [2.125, 4.068, 0.46], [2.282, 10.806, 12.68], [10.876, 2.171, 0.841], [12.34, 14.033, 7.72], [1.643, 1.718, 5.693], [11.176, 11.921, 10.442], [9.572, 5.395, 3.047], [6.259, 3.851, 13.894], [1.121, 1.208, 8.113], [6.464, 5.736, 5.306], [6.314, 11.298, 6.227], [9.449, 3.684, 6.762], [5.979, 11.835, 13.021], [13.12, 9.945, 13.348], [1.977, 14.165, 11.258], [10.3, 12.858, 14.111], [3.324, 12.967, 4.385], [6.735, 8.211, 11.234], [11.978, 1.159, 9.595], [12.747, 5.016, 0.2], [12.638, 11.627, 2.793], [10.959, 6.118, 8.264]], "Sb": [[0.102, 2.02, 12.783], [8.077, 7.885, 5.827], [6.705, 14.08, 0.321], [2.703, 13.816, 0.595], [9.692, 13.545, 3.726], [1.651, 5.775, 5.605]], "Se": [[0.429, 3.589, 4.879], [1.484, 7.82, 10.155], [9.945, 2.283, 9.574], [3.941, 11.281, 14.302], [3.755, 0.501, 12.851], [4.016, 11.443, 6.953], [8.637, 5.482, 8.216], [10.667, 6.377, 13.914], [11.919, 5.779, 10.42], [10.833, 11.265, 4.388], [6.272, 13.684, 9.893], [8.997, 7.725, 10.68], [9.039, 11.553, 11.427], [10.909, 12.188, 8.087], [3.771, 7.093, 13.4], [0.13, 6.405, 7.67], [4.546, 13.947, 2.344], [1.96, 5.952, 1.855], [0.226, 13.393, 8.139], [9.761, 7.614, 3.83], [6.881, 6.1, 0.077], [3.121, 1.069, 9.407], [11.999, 3.047, 13.132], [7.734, 10.543, 8.037], [2.738, 11.757, 10.5], [8.161, 4.105, 4.575], [5.307, 6.365, 3.355]], "Te": [[7.663, 1.637, 2.35], [12.422, 9.636, 10.847], [4.194, 1.857, 5.137], [6.547, 2.37, 8.353], [11.373, 10.104, 0.873], [0.042, 7.826, 14.025], [1.474, 4.406, 12.364], [11.626, 0.864, 5.596], [13.961, 2.866, 9.453], [8.269, 12.051, 1.514], [12.325, 13.931, 11.632], [7.135, 13.588, 5.411], [5.573, 3.908, 11.401], [0.836, 14.086, 4.288], [4.407, 3.029, 1.21], [0.422, 10.38, 6.573], [8.707, 0.679, 12.777], [0.643, 2.048, 1.231], [11.806, 3.967, 2.727], [13.854, 7.431, 3.948], [11.991, 14.225, 1.595], [4.944, 7.92, 7.859], [6.998, 9.399, 13.557], [2.531, 10.593, 3.144], [11.858, 4.562, 6.442], [0.255, 12.003, 13.76], [3.033, 4.501, 8.073], [11.171, 8.625, 7.525], [6.121, 9.479, 4.377]]}}, "structure_relaxed_by_dft": {"cubic_cell_side_angstrom": 14.48, "positions_angstrom": {"Ge": [[9.781, 5.401, 11.73], [9.053, 5.219, 0.686], [3.555, 6.648, 9.544], [3.71, 9.297, 5.418], [5.928, 9.842, 9.423], [13.488, 8.11, 6.497], [5.246, 11.881, 10.726], [5.171, 14.473, 7.791], [8.931, 1.38, 7.528], [3.734, 4.917, 3.535], [2.04, 8.392, 12.439], [8.581, 2.746, 0.255], [5.13, 3.884, 6.565], [9.731, 9.488, 12.578], [0.049, 10.064, 3.98], [5.056, 6.492, 11.511], [2.247, 4.04, 0.61], [2.298, 10.865, 12.735], [10.978, 2.198, 0.88], [12.334, 14.152, 7.776], [1.547, 1.579, 5.782], [11.189, 12.02, 10.485], [9.722, 5.502, 3.025], [6.362, 3.89, 14.057], [1.051, 1.133, 8.233], [6.652, 6.234, 5.58], [6.349, 11.448, 6.251], [9.368, 3.765, 6.704], [6.037, 12.013, 13.103], [13.208, 10.063, 13.415], [2.099, 14.374, 11.439], [10.369, 12.937, 14.205], [3.275, 12.943, 4.444], [6.742, 8.334, 11.252], [11.964, 1.205, 9.645], [12.867, 5.052, 0.164], [12.817, 11.677, 2.835], [10.921, 6.055, 8.376]], "Sb": [[0.083, 1.977, 12.942], [8.476, 8.454, 5.462], [6.808, 14.215, 0.479], [2.848, 13.834, 0.53], [9.816, 13.617, 3.826], [1.596, 5.638, 5.717]], "Se": [[0.359, 3.473, 4.922], [1.599, 7.901, 10.153], [9.921, 2.31, 9.705], [3.992, 11.33, 14.363], [3.998, 0.45, 12.944], [4.062, 11.382, 6.951], [8.592, 5.529, 8.223], [10.774, 6.445, 13.993], [11.911, 5.778, 10.53], [10.933, 11.309, 4.383], [6.339, 13.769, 9.913], [9.003, 7.723, 10.781], [9.043, 11.569, 11.401], [10.837, 12.362, 8.155], [3.79, 7.139, 13.444], [0.044, 6.362, 7.727], [4.568, 13.938, 2.381], [2.035, 5.962, 1.955], [0.094, 13.44, 8.244], [10.049, 7.787, 3.504], [6.959, 6.15, 0.141], [3.123, 0.961, 9.433], [12.079, 3.057, 13.246], [7.747, 10.5, 8.0], [2.775, 11.964, 10.622], [8.163, 4.44, 4.537], [5.306, 6.74, 3.542]], "Te": [[7.73, 1.711, 2.502], [12.5, 9.757, 10.907], [4.053, 1.743, 5.24], [6.452, 2.331, 8.362], [11.47, 10.231, 0.859], [0.051, 7.913, 14.036], [1.531, 4.344, 12.601], [11.726, 0.813, 5.56], [14.041, 2.838, 9.609], [8.389, 12.126, 1.526], [12.367, 14.027, 11.659], [7.124, 13.771, 5.446], [5.642, 3.982, 11.553], [0.76, 13.988, 4.38], [4.57, 3.071, 1.379], [0.271, 10.349, 6.597], [8.771, 0.729, 12.989], [0.734, 2.016, 1.294], [11.957, 4.041, 2.698], [13.929, 7.352, 4.024], [12.048, 14.346, 1.539], [5.155, 7.829, 7.883], [7.035, 9.513, 13.593], [2.501, 10.589, 3.126], [11.874, 4.479, 6.58], [0.285, 12.095, 13.855], [2.933, 4.415, 8.214], [11.191, 8.547, 7.613], [6.213, 9.849, 4.187]]}}, "run_times": ["melt and quench on a learned NEP in LAMMPS, and an anneal on PET-MAD-S 1.6, 6 runs (100 atoms): 890 to 923 s each on 4 vCPUs (AMD EPYC).", "r²SCAN+rVV10 relaxation in VASP, 6 runs (100 atoms): 385 to 837 s each on 16 vCPUs (AMD EPYC, Intel Xeon).", "r²SCAN response to a field in VASP, 3 runs (100 atoms): 1,259 to 3,010 s each on 16 vCPUs (AMD EPYC, Intel Xeon).", "r²SCAN+rVV10 force constants in VASP, 3 runs (100 atoms): 415 to 658 s each on 16 vCPUs (AMD EPYC, Intel Xeon).", "r²SCAN+rVV10 elastic constants in VASP, 6 runs (100 atoms): 646 to 972 s each on 16 vCPUs (AMD EPYC, Intel Xeon).", "HSE06 levels in VASP, 4 runs (100 atoms): 211 to 248 s each on 16 vCPUs (AMD EPYC, Intel Xeon).", "r²SCAN optical spectrum in VASP, 4 runs (100 atoms): 418 to 793 s each on 16 vCPUs (AMD EPYC, Intel Xeon).", "r²SCAN response to a field in VASP, with no result: 63 s on 16 vCPUs (Intel Xeon)."]}